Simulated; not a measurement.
{"material": "amorphous In₀.₉P₀.₁O₁.₆ on Si", "family": "amorphous insulators on silicon, germanium and other cubic channels", "design": {"channel": "Si", "host": "In", "guest": "P", "share": 0.1, "nitrogen": 0}, "what": "one periodic stack of amorphous In₀.₉P₀.₁O₁.₆ and Si(001), with two interfaces", "formula": "In45O96P5Si88", "method": "A stack is periodic, with two abrupt interfaces on Si(001), and has no native oxide, interlayer, hydrogen or fixed charge. The insulator has just enough extra anions to take the electrons of the faces' cut bonds. The insulator was melted and quenched between the faces by the learned potential PET-MAD, with every mass set to 25 u, under restraints that keep the channel whole, its back bonds free of anions, the anions apart and the film unpolarised. Then r²SCAN relaxed it for up to about eight steps at one k-point, with the channel's inner planes held, and lined up the two sides by the potentials at their atoms. The insulator's edges are medians over 6 cells of the glass alone, which PET-MAD quenched and r²SCAN relaxed. They are from PBE0 with 1/ε∞ of exact exchange, in one snapshot of PET-MAD's zero-point and 300 K vibrations. The channel's edges are HSE06's at r²SCAN's lattice, with the valence edge raised as spin–orbit coupling raises r²SCAN's. The code is our DFT code, but for the channel's lattice and spin–orbit shift and the glass's ε∞, which are VASP's.", "check_against_measurements": {"summary": "This method failed its check, against internal photoemission from one group on 12 channels and photoemission from seven groups on silicon. Between channels, a change in the insulator's conduction edge over the channel's valence edge was 0.68 eV off (root mean square), where 0.5 was allowed and predicting no change gives 0.70. A change of insulator was 0.69 eV off for electrons, against 0.64, and 0.87 for holes, against 0.92. Without silica, both were about twice as far off as predicting no change. Against internal photoemission, the conduction edges of insulators other than silica lay 0.5 eV too low on silicon, on average, and 0.5 eV too high on germanium. Barriers for holes were 0.7 eV too high on average, and Al₂O₃'s and HfO₂'s on silicon 0.9 to 2.3 eV too high. Nine of the alloy channels weren't compared, SiGe among them. The channel's gap, which the barrier for electrons subtracts, is unchecked, as are the density, the permittivity and the bonds.", "properties": {}}, "caveats": ["The potential feels no long-range field, and it sets where the ions near the interface end up, and so the interface's dipole. Melting eight pairs again in r²SCAN moved their mean barriers by up to 0.7 eV, and the standard errors leave that out.", "A stack has a gap if r²SCAN gives it over 0.3 eV at its one k-point. The others are averaged in, and the mean is unsound if they are the majority.", "By our own rule, a cell is partly crystallised if its cations' strongest Bragg peak is over half a perfect crystal's. Glassy ones have 0.15 to 0.4 of it, and some lie between.", "The hybrid's gaps of these glasses can miss those of real films by about 2 eV either way. Silica's is 9.9 eV against a measured 8.9 (Afanas'ev and Stesmans, 2000)."], "this_stack": {"electron_barrier_ev": -0.809, "hole_barrier_ev": 2.686, "r2scan_gap_at_one_k_point_ev": 0.318}, "mean_of_all_stacks": {"electron_barrier_ev": null, "hole_barrier_ev": null, "percent_with_a_gap": 20.0}, "partly_crystallised": false, "strongest_bragg_peak_of_the_cations": 0.288, "mean_atom_of_the_channel_faces": {"bonds_to_insulator_anions": 2.062, "bonds_to_insulator_cations": 0.0, "bonds_along_the_face": 0.0, "share_with_under_four_bonds": 0.0}, "largest_force_left_ev_angstrom": 0.205, "quench_ps": 14.1, "structure_from_learned_potential": {"lattice_angstrom": [[10.88, 0.0, 0.0], [0.0, 10.88, 0.0], [0.0, 0.0, 32.581]], "sites_fractional": [["Si", 0.982, 0.9741, 0.4141], ["Si", 0.2771, 0.2637, 0.4189], ["Si", 0.0216, 0.536, 0.4184], ["Si", 0.2487, 0.6946, 0.442], ["Si", 0.5173, 0.0251, 0.4164], ["Si", 0.7359, 0.2283, 0.4174], ["Si", 0.4898, 0.4674, 0.4191], ["Si", 0.7686, 0.7764, 0.4244], ["Si", 0.1255, 0.3763, 0.3809], ["Si", 0.3763, 0.1276, 0.3739], ["Si", 0.1215, 0.8739, 0.3726], ["Si", 0.3779, 0.6287, 0.384], ["Si", 0.6282, 0.3688, 0.3754], ["Si", 0.8734, 0.1191, 0.3746], ["Si", 0.6277, 0.8765, 0.3788], ["Si", 0.8678, 0.63, 0.3789], ["Si", 0.0014, 0.2523, 0.3362], ["Si", 0.2498, 0.9993, 0.3339], ["Si", 0.9965, 0.7469, 0.3338], ["Si", 0.2518, 0.5033, 0.3376], ["Si", 0.5012, 0.2506, 0.3326], ["Si", 0.7469, 0.9977, 0.3335], ["Si", 0.499, 0.7503, 0.3377], ["Si", 0.7508, 0.501, 0.3354], ["Si", 0.125, 0.125, 0.2922], ["Si", 0.375, 0.375, 0.2922], ["Si", 0.125, 0.625, 0.2922], ["Si", 0.375, 0.875, 0.2922], ["Si", 0.625, 0.125, 0.2922], ["Si", 0.875, 0.375, 0.2922], ["Si", 0.625, 0.625, 0.2922], ["Si", 0.875, 0.875, 0.2922], ["Si", 0.0, 0.0, 0.2504], ["Si", 0.25, 0.25, 0.2504], ["Si", 0.0, 0.5, 0.2504], ["Si", 0.25, 0.75, 0.2504], ["Si", 0.5, 0.0, 0.2504], ["Si", 0.75, 0.25, 0.2504], ["Si", 0.5, 0.5, 0.2504], ["Si", 0.75, 0.75, 0.2504], ["Si", 0.125, 0.375, 0.2087], ["Si", 0.375, 0.125, 0.2087], ["Si", 0.125, 0.875, 0.2087], ["Si", 0.375, 0.625, 0.2087], ["Si", 0.625, 0.375, 0.2087], ["Si", 0.875, 0.125, 0.2087], ["Si", 0.625, 0.875, 0.2087], ["Si", 0.875, 0.625, 0.2087], ["Si", 0.0, 0.25, 0.167], ["Si", 0.25, 0.0, 0.167], ["Si", 0.0, 0.75, 0.167], ["Si", 0.25, 0.5, 0.167], ["Si", 0.5, 0.25, 0.167], ["Si", 0.75, 0.0, 0.167], ["Si", 0.5, 0.75, 0.167], ["Si", 0.75, 0.5, 0.167], ["Si", 0.125, 0.125, 0.1252], ["Si", 0.375, 0.375, 0.1252], ["Si", 0.125, 0.625, 0.1252], ["Si", 0.375, 0.875, 0.1252], ["Si", 0.625, 0.125, 0.1252], ["Si", 0.875, 0.375, 0.1252], ["Si", 0.625, 0.625, 0.1252], ["Si", 0.875, 0.875, 0.1252], ["Si", 0.0052, 0.9995, 0.0818], ["Si", 0.2493, 0.251, 0.0828], ["Si", 0.0033, 0.5022, 0.0841], ["Si", 0.2472, 0.7527, 0.0819], ["Si", 0.5035, 0.0007, 0.0817], ["Si", 0.7494, 0.2486, 0.0832], ["Si", 0.5015, 0.5037, 0.0832], ["Si", 0.7467, 0.7524, 0.0825], ["Si", 0.1297, 0.3826, 0.0411], ["Si", 0.3834, 0.1355, 0.0409], ["Si", 0.1297, 0.8785, 0.036], ["Si", 0.3799, 0.6334, 0.0413], ["Si", 0.6287, 0.3794, 0.042], ["Si", 0.8799, 0.128, 0.0414], ["Si", 0.6312, 0.8804, 0.0372], ["Si", 0.8809, 0.6303, 0.0436], ["Si", 0.9823, 0.2783, 0.0012], ["Si", 0.2798, 0.9989, 0.9974], ["Si", 0.9798, 0.7649, 0.9967], ["Si", 0.282, 0.4841, 0.0003], ["Si", 0.4918, 0.2773, 0.9973], ["Si", 0.7838, 0.9866, 0.9959], ["Si", 0.4799, 0.7779, 0.9965], ["Si", 0.7764, 0.4868, 0.0032], ["O", 0.7962, 0.6823, 0.866], ["In", 0.5631, 0.9765, 0.6587], ["In", 0.4633, 0.4099, 0.7768], ["O", 0.3894, 0.8992, 0.9838], ["In", 0.7019, 0.4121, 0.5016], ["In", 0.1911, 0.877, 0.8524], ["In", 0.5952, 0.1073, 0.5028], ["O", 0.8423, 0.5437, 0.6111], ["O", 0.1702, 0.25, 0.6873], ["O", 0.9358, 0.9718, 0.6107], ["O", 0.8758, 0.3801, 0.9886], ["O", 0.6947, 0.8638, 0.6893], ["In", 0.479, 0.1401, 0.8322], ["O", 0.113, 0.0878, 0.5276], ["O", 0.4531, 0.7331, 0.5217], ["O", 0.6253, 0.129, 0.4351], ["In", 0.0982, 0.9658, 0.5774], ["O", 0.8811, 0.8705, 0.7395], ["In", 0.1796, 0.1632, 0.811], ["O", 0.9313, 0.4598, 0.8995], ["O", 0.7626, 0.6727, 0.7885], ["In", 0.7574, 0.5389, 0.9046], ["In", 0.6512, 0.6832, 0.7143], ["In", 0.7754, 0.9809, 0.575], ["O", 0.0711, 0.783, 0.5584], ["O", 0.0493, 0.9673, 0.8891], ["In", 0.4306, 0.9897, 0.5723], ["In", 0.4803, 0.8473, 0.799], ["In", 0.1933, 0.3808, 0.7337], ["P", 0.7405, 0.7469, 0.8284], ["O", 0.1652, 0.2816, 0.5849], ["O", 0.9755, 0.5089, 0.4663], ["O", 0.3131, 0.594, 0.6827], ["O", 0.1554, 0.7163, 0.7427], ["O", 0.5359, 0.0209, 0.7818], ["O", 0.8786, 0.878, 0.4322], ["In", 0.2364, 0.2507, 0.5258], ["O", 0.0535, 0.3205, 0.501], ["O", 0.793, 0.2843, 0.46], ["O", 0.0146, 0.6974, 0.9547], ["O", 0.6849, 0.0778, 0.6218], ["O", 0.6645, 0.3749, 0.8835], ["In", 0.7285, 0.9924, 0.7444], ["In", 0.002, 0.1854, 0.7081], ["O", 0.8819, 0.8752, 0.9875], ["O", 0.7973, 0.0804, 0.5198], ["O", 0.4999, 0.7893, 0.7378], ["O", 0.0647, 0.0108, 0.8052], ["O", 0.5977, 0.2643, 0.7885], ["In", 0.4352, 0.1401, 0.7354], ["O", 0.7518, 0.0461, 0.9528], ["O", 0.2415, 0.8236, 0.667], ["O", 0.6219, 0.5471, 0.5435], ["In", 0.8903, 0.906, 0.6731], ["In", 0.2632, 0.2169, 0.6349], ["In", 0.6856, 0.176, 0.9131], ["O", 0.5987, 0.9536, 0.5419], ["O", 0.4693, 0.8677, 0.6197], ["O", 0.0609, 0.767, 0.8234], ["O", 0.0816, 0.5483, 0.6303], ["O", 0.8009, 0.5662, 0.7096], ["O", 0.4922, 0.504, 0.9056], ["O", 0.5968, 0.1072, 0.7039], ["In", 0.1646, 0.6085, 0.814], ["In", 0.4705, 0.4527, 0.6765], ["In", 0.4378, 0.5455, 0.5148], ["O", 0.3819, 0.3776, 0.9877], ["In", 0.1074, 0.1282, 0.9142], ["O", 0.2316, 0.8251, 0.4668], ["O", 0.2139, 0.5923, 0.8762], ["O", 0.2764, 0.601, 0.4808], ["O", 0.3088, 0.6303, 0.582], ["In", 0.3496, 0.6707, 0.7425], ["O", 0.3608, 0.3937, 0.5425], ["O", 0.502, 0.7165, 0.9527], ["O", 0.7149, 0.7296, 0.4672], ["O", 0.0468, 0.2325, 0.96], ["O", 0.077, 0.2536, 0.7642], ["O", 0.9067, 0.2927, 0.6628], ["O", 0.3523, 0.217, 0.7885], ["In", 0.3661, 0.6454, 0.9139], ["O", 0.7745, 0.7823, 0.5702], ["O", 0.4311, 0.1378, 0.6153], ["O", 0.3965, 0.1273, 0.5266], ["O", 0.551, 0.221, 0.9567], ["O", 0.7901, 0.1368, 0.7851], ["O", 0.3137, 0.7664, 0.805], ["O", 0.3797, 0.3693, 0.4306], ["In", 0.2094, 0.4684, 0.5912], ["O", 0.1095, 0.9801, 0.705], ["In", 0.7318, 0.2179, 0.6652], ["O", 0.0859, 0.5233, 0.5363], ["O", 0.4497, 0.2992, 0.8689], ["O", 0.8714, 0.4394, 0.5291], ["In", 0.3837, 0.7075, 0.6342], ["O", 0.5564, 0.4912, 0.4642], ["O", 0.7929, 0.8799, 0.8235], ["O", 0.3409, 0.0157, 0.695], ["O", 0.2723, 0.9178, 0.5482], ["O", 0.3638, 0.3883, 0.6271], ["O", 0.3064, 0.0454, 0.8525], ["O", 0.6013, 0.76, 0.8365], ["In", 0.4045, 0.9869, 0.9119], ["P", 0.9983, 0.4502, 0.5097], ["In", 0.639, 0.7605, 0.5248], ["O", 0.2584, 0.0578, 0.9502], ["O", 0.529, 0.4856, 0.8308], ["In", 0.6619, 0.5401, 0.6056], ["O", 0.6164, 0.3642, 0.635], ["O", 0.2491, 0.1925, 0.4619], ["O", 0.1966, 0.0252, 0.6344], ["O", 0.9684, 0.7453, 0.6565], ["In", 0.9216, 0.4783, 0.6643], ["O", 0.4595, 0.9903, 0.4608], ["O", 0.7213, 0.5559, 0.9639], ["O", 0.239, 0.549, 0.9572], ["In", 0.4935, 0.2964, 0.5841], ["O", 0.0438, 0.0524, 0.4503], ["O", 0.8456, 0.1769, 0.874], ["O", 0.5214, 0.5411, 0.7337], ["O", 0.0413, 0.4959, 0.7173], ["P", 0.5276, 0.4151, 0.8715], ["O", 0.7481, 0.3028, 0.7305], ["O", 0.3249, 0.8242, 0.8955], ["In", 0.1202, 0.6571, 0.6828], ["In", 0.0481, 0.8585, 0.7658], ["In", 0.9438, 0.6953, 0.5937], ["In", 0.8891, 0.5268, 0.7643], ["P", 0.7365, 0.2655, 0.7751], ["O", 0.0127, 0.4896, 0.8107], ["O", 0.8482, 0.0794, 0.6978], ["In", 0.2717, 0.0065, 0.4858], ["O", 0.5594, 0.0558, 0.8832], ["O", 0.1053, 0.2453, 0.8628], ["O", 0.3968, 0.3254, 0.7192], ["P", 0.2215, 0.9605, 0.6764], ["O", 0.1152, 0.6521, 0.4238], ["O", 0.6123, 0.2751, 0.5341], ["O", 0.2857, 0.5027, 0.7748], ["In", 0.9528, 0.1509, 0.4951], ["In", 0.9099, 0.0138, 0.847], ["In", 0.0798, 0.5596, 0.919], ["O", 0.8059, 0.3653, 0.8005], ["In", 0.242, 0.7344, 0.5314], ["In", 0.9437, 0.3417, 0.8486], ["O", 0.5559, 0.6214, 0.6513]]}, "structure_after_r2scan": {"lattice_angstrom": [[10.88, 0.0, 0.0], [0.0, 10.88, 0.0], [0.0, 0.0, 32.581]], "sites_fractional": [["Si", 0.9699, 0.9751, 0.4143], ["Si", 0.2748, 0.2607, 0.418], ["Si", 0.0254, 0.5361, 0.4153], ["Si", 0.2507, 0.6993, 0.4357], ["Si", 0.5188, 0.023, 0.4152], ["Si", 0.7349, 0.2256, 0.4167], ["Si", 0.4881, 0.4618, 0.4181], ["Si", 0.7629, 0.772, 0.4235], ["Si", 0.1256, 0.3733, 0.3801], ["Si", 0.3765, 0.1261, 0.3739], ["Si", 0.1092, 0.8822, 0.3714], ["Si", 0.3813, 0.6217, 0.3815], ["Si", 0.6287, 0.3665, 0.3747], ["Si", 0.8706, 0.1198, 0.3727], ["Si", 0.626, 0.8735, 0.3781], ["Si", 0.8643, 0.6269, 0.3789], ["Si", 0.0012, 0.2517, 0.3354], ["Si", 0.2507, 0.9986, 0.3341], ["Si", 0.9935, 0.7428, 0.3339], ["Si", 0.2516, 0.5001, 0.3367], ["Si", 0.5004, 0.249, 0.3322], ["Si", 0.7444, 0.9955, 0.3329], ["Si", 0.4989, 0.7488, 0.3365], ["Si", 0.7496, 0.4997, 0.3347], ["Si", 0.125, 0.125, 0.2922], ["Si", 0.375, 0.375, 0.2922], ["Si", 0.125, 0.625, 0.2922], ["Si", 0.375, 0.875, 0.2922], ["Si", 0.625, 0.125, 0.2922], ["Si", 0.875, 0.375, 0.2922], ["Si", 0.625, 0.625, 0.2922], ["Si", 0.875, 0.875, 0.2922], ["Si", 0.0, 0.0, 0.2504], ["Si", 0.25, 0.25, 0.2504], ["Si", 0.0, 0.5, 0.2504], ["Si", 0.25, 0.75, 0.2504], ["Si", 0.5, 0.0, 0.2504], ["Si", 0.75, 0.25, 0.2504], ["Si", 0.5, 0.5, 0.2504], ["Si", 0.75, 0.75, 0.2504], ["Si", 0.125, 0.375, 0.2087], ["Si", 0.375, 0.125, 0.2087], ["Si", 0.125, 0.875, 0.2087], ["Si", 0.375, 0.625, 0.2087], ["Si", 0.625, 0.375, 0.2087], ["Si", 0.875, 0.125, 0.2087], ["Si", 0.625, 0.875, 0.2087], ["Si", 0.875, 0.625, 0.2087], ["Si", 0.0, 0.25, 0.167], ["Si", 0.25, 0.0, 0.167], ["Si", 0.0, 0.75, 0.167], ["Si", 0.25, 0.5, 0.167], ["Si", 0.5, 0.25, 0.167], ["Si", 0.75, 0.0, 0.167], ["Si", 0.5, 0.75, 0.167], ["Si", 0.75, 0.5, 0.167], ["Si", 0.125, 0.125, 0.1252], ["Si", 0.375, 0.375, 0.1252], ["Si", 0.125, 0.625, 0.1252], ["Si", 0.375, 0.875, 0.1252], ["Si", 0.625, 0.125, 0.1252], ["Si", 0.875, 0.375, 0.1252], ["Si", 0.625, 0.625, 0.1252], ["Si", 0.875, 0.875, 0.1252], ["Si", 0.0001, 0.0005, 0.0813], ["Si", 0.2469, 0.2516, 0.0841], ["Si", 0.0017, 0.502, 0.0846], ["Si", 0.2466, 0.7516, 0.0825], ["Si", 0.5019, 0.9991, 0.082], ["Si", 0.752, 0.2451, 0.0826], ["Si", 0.5026, 0.5018, 0.0843], ["Si", 0.746, 0.7517, 0.0833], ["Si", 0.1232, 0.3778, 0.042], ["Si", 0.3745, 0.1314, 0.043], ["Si", 0.118, 0.8691, 0.0378], ["Si", 0.3772, 0.6265, 0.0425], ["Si", 0.6251, 0.3739, 0.0436], ["Si", 0.8759, 0.1238, 0.0372], ["Si", 0.6271, 0.8742, 0.0375], ["Si", 0.8754, 0.6262, 0.0446], ["Si", 0.9802, 0.2801, 0.9982], ["Si", 0.2623, 0.993, 0.0029], ["Si", 0.9708, 0.7548, 0.9963], ["Si", 0.2759, 0.4788, 0.0035], ["Si", 0.4823, 0.2734, 0.0016], ["Si", 0.774, 0.9752, 0.9947], ["Si", 0.4726, 0.7699, 0.9983], ["Si", 0.7684, 0.4842, 0.0051], ["O", 0.7995, 0.7119, 0.8721], ["In", 0.5452, 0.9534, 0.6599], ["In", 0.4273, 0.384, 0.7779], ["O", 0.3778, 0.8936, 0.9925], ["In", 0.6955, 0.4034, 0.5019], ["In", 0.136, 0.8773, 0.8619], ["In", 0.5856, 0.0934, 0.5032], ["O", 0.822, 0.5254, 0.6105], ["O", 0.1382, 0.2572, 0.6766], ["O", 0.9236, 0.9644, 0.6089], ["O", 0.8733, 0.3848, 0.9884], ["O", 0.6824, 0.8378, 0.6857], ["In", 0.4127, 0.122, 0.8445], ["O", 0.099, 0.0803, 0.5262], ["O", 0.4432, 0.7205, 0.5229], ["O", 0.6258, 0.1263, 0.4333], ["In", 0.0807, 0.9527, 0.573], ["O", 0.8716, 0.8478, 0.7361], ["In", 0.1333, 0.1592, 0.8101], ["O", 0.9103, 0.4592, 0.9017], ["O", 0.7665, 0.6648, 0.7952], ["In", 0.7578, 0.5701, 0.9103], ["In", 0.6267, 0.6625, 0.7116], ["In", 0.7605, 0.968, 0.575], ["O", 0.0552, 0.7672, 0.5577], ["O", 0.0007, 0.968, 0.8963], ["In", 0.4122, 0.9683, 0.571], ["In", 0.4625, 0.8137, 0.8018], ["In", 0.169, 0.3634, 0.7286], ["P", 0.7391, 0.7511, 0.8315], ["O", 0.1585, 0.2654, 0.5835], ["O", 0.9894, 0.5131, 0.4641], ["O", 0.2902, 0.5742, 0.6835], ["O", 0.1408, 0.7167, 0.7413], ["O", 0.4396, 0.9988, 0.795], ["O", 0.8717, 0.8748, 0.432], ["In", 0.2252, 0.2389, 0.5245], ["O", 0.0426, 0.316, 0.4995], ["O", 0.7927, 0.2799, 0.4596], ["O", 0.9985, 0.6795, 0.9546], ["O", 0.6671, 0.0562, 0.6233], ["O", 0.6751, 0.4265, 0.8751], ["In", 0.7229, 0.9673, 0.7423], ["In", 0.9873, 0.1628, 0.6995], ["O", 0.8746, 0.8657, 0.9861], ["O", 0.7848, 0.0689, 0.5194], ["O", 0.4853, 0.7698, 0.739], ["O", 0.0403, 0.9882, 0.8091], ["O", 0.564, 0.2394, 0.7852], ["In", 0.411, 0.1127, 0.7433], ["O", 0.7265, 0.0232, 0.9515], ["O", 0.2186, 0.808, 0.6631], ["O", 0.612, 0.5348, 0.5429], ["In", 0.8763, 0.8892, 0.6698], ["In", 0.2573, 0.1965, 0.6341], ["In", 0.6377, 0.147, 0.9143], ["O", 0.5855, 0.9393, 0.5424], ["O", 0.4495, 0.8487, 0.6192], ["O", 0.0542, 0.7407, 0.8278], ["O", 0.0629, 0.5341, 0.6295], ["O", 0.7769, 0.5468, 0.7107], ["O", 0.4823, 0.4929, 0.9073], ["O", 0.5693, 0.0626, 0.7114], ["In", 0.1512, 0.5774, 0.8189], ["In", 0.4532, 0.4248, 0.6784], ["In", 0.4285, 0.5351, 0.5134], ["O", 0.375, 0.374, 0.9896], ["In", 0.1024, 0.1217, 0.9136], ["O", 0.238, 0.8459, 0.443], ["O", 0.197, 0.539, 0.8795], ["O", 0.266, 0.6186, 0.4779], ["O", 0.2953, 0.6112, 0.5832], ["In", 0.3295, 0.6459, 0.7439], ["O", 0.3503, 0.383, 0.5398], ["O", 0.4731, 0.7394, 0.9485], ["O", 0.7065, 0.725, 0.466], ["O", 0.0504, 0.253, 0.955], ["O", 0.06, 0.2251, 0.7557], ["O", 0.8814, 0.2784, 0.6605], ["O", 0.3159, 0.2174, 0.7975], ["In", 0.3443, 0.622, 0.9116], ["O", 0.7671, 0.7705, 0.5687], ["O", 0.4218, 0.1203, 0.6128], ["O", 0.3836, 0.1121, 0.5262], ["O", 0.5435, 0.2174, 0.9619], ["O", 0.7625, 0.1226, 0.7809], ["O", 0.3153, 0.6999, 0.8067], ["O", 0.3754, 0.3677, 0.4303], ["In", 0.1946, 0.4501, 0.5937], ["O", 0.0783, 0.9717, 0.6931], ["In", 0.7096, 0.1996, 0.6645], ["O", 0.0881, 0.5149, 0.535], ["O", 0.4997, 0.277, 0.8761], ["O", 0.868, 0.4522, 0.5245], ["In", 0.3668, 0.6878, 0.6361], ["O", 0.5521, 0.4868, 0.4632], ["O", 0.7841, 0.8838, 0.8203], ["O", 0.3098, 0.0072, 0.6924], ["O", 0.2569, 0.8993, 0.5403], ["O", 0.3522, 0.3715, 0.6264], ["O", 0.233, 0.0636, 0.8654], ["O", 0.5993, 0.7553, 0.8399], ["In", 0.3893, 0.9219, 0.9253], ["P", 0.9974, 0.4493, 0.507], ["In", 0.6301, 0.7468, 0.5245], ["O", 0.2375, 0.0321, 0.9543], ["O", 0.483, 0.4674, 0.8316], ["In", 0.6409, 0.521, 0.6061], ["O", 0.5979, 0.344, 0.6346], ["O", 0.245, 0.186, 0.4602], ["O", 0.192, 0.0057, 0.6265], ["O", 0.9476, 0.7256, 0.6543], ["In", 0.9011, 0.4635, 0.6644], ["O", 0.4641, 0.9865, 0.4601], ["O", 0.7017, 0.5571, 0.968], ["O", 0.2298, 0.5453, 0.9609], ["In", 0.4801, 0.2813, 0.5821], ["O", 0.0317, 0.0533, 0.45], ["O", 0.7728, 0.1764, 0.8709], ["O", 0.4955, 0.5149, 0.7347], ["O", 0.0188, 0.4872, 0.717], ["P", 0.5325, 0.4155, 0.8717], ["O", 0.7026, 0.2823, 0.7254], ["O", 0.2835, 0.7988, 0.8939], ["In", 0.0997, 0.6464, 0.6833], ["In", 0.019, 0.8298, 0.7723], ["In", 0.9279, 0.673, 0.5922], ["In", 0.8694, 0.5127, 0.7649], ["P", 0.7001, 0.2473, 0.7705], ["O", 0.9849, 0.4691, 0.8125], ["O", 0.8278, 0.0608, 0.6951], ["In", 0.27, 0.9968, 0.4821], ["O", 0.5039, 0.0241, 0.8904], ["O", 0.0181, 0.2099, 0.8581], ["O", 0.3693, 0.2916, 0.7194], ["P", 0.2001, 0.9462, 0.6705], ["O", 0.1174, 0.6553, 0.4165], ["O", 0.6028, 0.264, 0.5322], ["O", 0.2513, 0.4758, 0.7729], ["In", 0.939, 0.1461, 0.4956], ["In", 0.8816, 0.0333, 0.8499], ["In", 0.0673, 0.5257, 0.9257], ["O", 0.771, 0.3505, 0.7939], ["In", 0.2254, 0.7113, 0.5342], ["In", 0.8766, 0.3427, 0.8519], ["O", 0.5363, 0.5992, 0.6528]]}, "definitions": "The barrier for holes is the channel's valence edge less the insulator's, and that for electrons is the insulator's conduction edge less the channel's. By our own rule, the glass's valence edge passes over one filled level for every 20 anions, which in oxides usually puts it 0.2 to 0.7 eV under the highest, and with nitrogen can put it further. Its conduction edge passes over up to as many empty levels that are spread over fewer than ten atoms.", "notes_on_the_results": {"why_null": "Most of this design's stacks have no gap, so charge can cross their interfaces and pin the line-up. The mean barriers are left null, as are those of each stack with no gap."}, "run_times": ["r²SCAN and HSE06 on the channel's crystal in our DFT code (8 atoms): 26 s on 16 vCPUs (Intel Xeon).", "melt, quench and vibrations of the glass with PET-MAD, 6 runs (114 atoms): 1,797 to 3,970 s each on 4 vCPUs (AMD EPYC).", "r²SCAN relaxation of the glass in our DFT code, 6 runs (114 atoms): 369 to 705 s each on 16 vCPUs (AMD EPYC, Intel Xeon).", "levels of the glass in our DFT code, once with HSE06 and twice with dielectric-dependent PBE0, 6 runs (114 atoms): 285 to 582 s each on 16 vCPUs (AMD EPYC).", "melt and quench of the insulator on the channel with PET-MAD, 10 runs (234 atoms): 778 to 1,244 s each on 16 vCPUs (AMD EPYC).", "r²SCAN relaxation of the stack in our DFT code, 10 runs (234 atoms): 171 to 320 s each on 16 vCPUs (AMD EPYC, Intel Xeon)."]}